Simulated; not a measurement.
{"formula": "Cs2KTlF6", "space_group": "Fm-3m", "property": "elastic stiffness", "method": {"name": "r²SCAN, from the stresses under strains of about 1% with the atoms relaxed, at 0 K", "program": "dft", "known_error": "In our tests of r²SCAN on semiconductors and insulators without moments, the bulk modulus was typically 6% from the measured one (167 crystals), and the shear modulus 4%, mostly too high (57)."}, "notes": ["The constants are the independent ones, in Voigt's notation.", "The first three moduli are a polycrystal's, as Hill's means of Reuss's and Voigt's bounds, and they give the sound speeds and the Debye temperature. The hydrostatic bulk modulus is a single crystal's, in the limit of zero pressure. The minimum conductivity is Cahill's estimate of what vibrations alone would carry in the same solid fully disordered, at high temperature, and isn't the crystal's.", "An elastically stable crystal can still have unstable vibrations.", "The values leave out spin–orbit coupling.", "The remaining notes are on the crystal's structure and ground state.", "The gap of a halide in r²SCAN is typically 25 to 35% too narrow, by our tests."], "values": {"bulk_modulus_GPa": 35.4, "shear_modulus_GPa": 16.0, "young_modulus_GPa": 41.6, "poisson_ratio": 0.3, "elastically_stable": true, "elastic_constants_GPa": {"C11": 72.9, "C12": 16.6, "C44": 10.7}, "density_g_per_cm3": 4.99, "hydrostatic_bulk_modulus_GPa": 35.4, "bulk_modulus_bounds_GPa": [35.4, 35.4], "shear_modulus_bounds_GPa": [14.2, 17.7], "universal_anisotropy_index": 1.2, "bulk_over_shear_modulus": 2.22, "young_moduli_along_x_y_z_GPa": [66.7, 66.7, 66.7], "linear_compressibilities_along_x_y_z_per_TPa": [9.43, 9.43, 9.43], "longitudinal_sound_speed_km_per_s": 3.37, "transverse_sound_speed_km_per_s": 1.79, "mean_sound_speed_km_per_s": 2.0, "debye_temperature_K": 217, "minimum_lattice_thermal_conductivity_W_per_m_K": 0.51}, "structure": {"cell": {"a": 9.394}, "sites": [["Cs", "8c", 0.25, 0.25, 0.25], ["K", "4a", 0, 0, 0], ["Tl", "4b", 0.5, 0.5, 0.5], ["F", "24e", 0.2693, 0, 0]], "relaxed_in": "r²SCAN", "starting_structure": "a calculated one from the Materials Project"}, "ground_state": {"method": "r²SCAN", "program": "dft", "energy_above_hull_meV_per_atom": 0, "magnetic_order": "none"}, "run_times": {"this_property": ["r²SCAN relaxation in a fixed cell for the elastic constants, 2 runs (10 atoms, 5×5×5 k-mesh, 4 steps): 8 to 9 s each on 16 vCPUs (Intel Xeon)."]}}